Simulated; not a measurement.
{"formula": "Pd2Ag5", "space_group": "C2/c", "property": "electric field gradients and quadrupole couplings", "method": {"name": "r²SCAN", "program": "our DFT code", "known_error": "In our tests on 74 crystals, 83 quadrupole couplings of various elements lay typically 10% from the measured ones, and within 25% four times in five, though small ones can be far off."}, "notes": ["The gradients are for atoms at rest. Vzz is the tensor's principal value of largest size. A coupling is the size of eQVzz/h, for the isotope's tabulated quadrupole moment Q (Stone, IAEA, INDC(NDS)-0833, 2021). A site's number counts its element's sites in the structure's order.", "The gradient at Pd is what is left of large parts that cancel. In our repeats of gradients over 0.3 × 10²¹ V/m² that passed our other checks, our DFT code's and VASP's sizes differed by over a quarter at 3 of 36 sites of Pd and 12 of 55 of Pt."], "caution": "Some of these results are doubtful; see the notes after them.", "structure": {"cell": {"a": 12.715, "b": 4.934, "c": 7.388, "beta": 92.62}, "sites": [["Pd", "8f", 0.071, 0.1683, 0.1076], ["Ag", "4e", 0, 0.6719, 0.25], ["Ag", "8f", 0.1402, 0.3305, 0.4633], ["Ag", "8f", 0.2143, 0.1648, 0.8222]], "relaxed_in": "r²SCAN", "starting_structure": "a calculated one from the Alexandria database"}, "values": {"sites": {"Pd": {"Vzz_1e21_V_per_m2": -0.87, "asymmetry": 0.94, "Vzz_axis": "towards a neighbouring Pd", "isotope": "105Pd", "quadrupole_coupling_size_MHz": 13.9, "highest_NQR_line_MHz": 3.71}, "Ag1": {"Vzz_1e21_V_per_m2": 2.4, "asymmetry": 0.61}, "Ag2": {"Vzz_1e21_V_per_m2": -1.57, "asymmetry": 0.07}, "Ag3": {"Vzz_1e21_V_per_m2": -2.27, "asymmetry": 0.79}}}, "ground_state": {"method": "r²SCAN", "program": "our DFT code", "energy_above_hull_meV_per_atom": 13, "magnetic_order": "none"}, "notes_on_the_results": {"notes": ["At Pd, a coarser mesh of k-points changes the gradient by 24%.", "By Löwdin's projections, Pd's d orbitals hold 9.56 electrons, and dxy + dx²−y² − (dxz + dyz)/2 − dz² is −0.01, with z along the axis of Vzz. These counts move charge from anions to cations, so they compare only between sites with like neighbours, and to about 0.03 electron. A positive imbalance makes Vzz more positive, but uneven p orbitals, which aren't counted, often outweigh it.", "At Ag1, Ag2 and Ag3, a coarser mesh of k-points may change the gradient by up to a quarter, or by 0.04 × 10²¹ V/m² where it is small.", "Where the asymmetry is near 1, Vzz's sign and axis say little.", "The remaining notes are on the crystal's structure and ground state.", "Another structure of this formula, one from Alexandria in space group C2/m, lies 12 meV per atom below the crystal."]}, "run_times": {"this_property": ["Our DFT code, r²SCAN single point with electric field gradients, 2 runs (14 atoms): 17 s (384 k-points) and 27 s (900 k-points) on 16 vCPUs.", "Our DFT code, r²SCAN single point (14 atoms, 384 k-points): 42 s on 16 vCPUs (Intel Xeon).", "Together these used 23 vCPU-minutes."]}}